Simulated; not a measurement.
{"formula": "KV2(P2O7)2", "space_group": "P-1", "property": "orbital make-up of the electronic states", "method": {"name": "r²SCAN+U (U = 1 eV on V), with Löwdin's projections of the states", "program": "our DFT code", "known_error": "In our tests on eleven compounds of Cr to Ni, VASP's U, which acts on other orbitals than our DFT code's, gave the d states 1 to 9 points more of the valence edge, in one made the lowest empty state another band's, and moved the d states' centre up by up to 0.4 eV and the anion's p down by up to 0.6 in the five where those were compared, while another choice of orbitals often changes a share by 10 to 60% of itself."}, "notes": ["Our DFT code projects the states on free atoms' orbitals, made orthogonal by Löwdin's method, and our own script averages over energy, so counts and shares are approximate.", "A shell's centre is the mean energy of the middle 80% of its filled states, over all its element's atoms, and its marks are the means around their 10% and 90% points. Its count includes its share of the bonds, so a formally empty shell has one too.", "Energies are from the Fermi level, and states are counted down to −12 eV, or −17 for K 3p. A shell may have gaps between its marks, so its centre is a mean and needn't be a level. Weight in a distant band can pull a mark far out, and the centre too.", "The U lowers the filled states of the shell that it acts on and raises the empty ones, so these figures depend on its size.", "Densities of states are of both spins, and are converged to about 5%, except beside narrow peaks and in dips. Those at the Fermi level are averaged over about 0.1 eV, so beside a steep edge they take in its tail.", "The empty d shell of K isn't projected on, though those of Ca, Sr and Ba are. So the other atoms' figures take in part of that weight, and can read up to about a fifth higher than they would beside one of those three.", "The rest of the states lies in shells that aren't named, such as most elements' outer s, or in no orbital, as between the atoms. Most metals' empty p shells aren't projected on, so their neighbours' counts and shares take in part of that weight.", "The remaining notes are on the crystal's structure and ground state.", "r²SCAN+U can choose the wrong magnetic order, or give one to a crystal that really has none."], "caution": "Some of these results are doubtful; see the notes after them.", "values": {"filled_shells": {"K 3p": {"electrons_per_atom": 6.0, "centre_eV": -12.65, "lower_mark_eV": -12.7, "upper_mark_eV": -12.6}, "V 3d": {"electrons_per_atom": 2.9, "centre_eV": -3.36, "lower_mark_eV": -7.8, "upper_mark_eV": -0.3}, "P 3p": {"electrons_per_atom": 1.1, "centre_eV": -7.05, "lower_mark_eV": -10.1, "upper_mark_eV": -3.9}, "O 2p": {"electrons_per_atom": 5.0, "centre_eV": -4.7, "lower_mark_eV": -8.4, "upper_mark_eV": -2.4}}, "states_at_the_fermi_level_per_eV_per_atom": 0.13, "mean_states_per_eV_per_atom_in_ranges_from_the_fermi_level": {"−1.5 to 0 eV": 0.095, "−0.3 to 0 eV": 0.16, "0 to 0.3 eV": 0.11, "0 to 1.5 eV": 0.095}, "shares_at_the_fermi_level_percent": {"V 3d": 76, "O 2p": 20, "P 3p": 2, "the rest": 2}, "states_at_the_fermi_level_per_eV_per_atom_of_its_element": {"V 3d": 1.01, "P 3p": 0.01, "O 2p": 0.038}}, "structure": {"cell": {"a": 6.208, "b": 6.287, "c": 7.846, "alpha": 96.35, "beta": 102.55, "gamma": 105.58}, "sites": [["K", "1a", 0, 0, 0], ["V", "2i", 0.3793, 0.689, 0.2296], ["P", "2i", 0.181, 0.4606, 0.8067], ["P", "2i", 0.4885, 0.2442, 0.3293], ["O", "2i", 0.07, 0.6723, 0.2668], ["O", "2i", 0.2263, 0.6251, 0.9779], ["O", "2i", 0.2524, 0.6113, 0.6644], ["O", "2i", 0.3246, 0.3642, 0.239], ["O", "2i", 0.3276, 0.3005, 0.8265], ["O", "2i", 0.4349, 0.0141, 0.2218], ["O", "2i", 0.4874, 0.2406, 0.5221]], "relaxed_in": "r²SCAN+U (U = 1 eV on V)", "starting_structure": "a guess, made by putting other elements into another crystal's structure, and relaxing or resizing it with learned potentials"}, "ground_state": {"method": "r²SCAN+U", "program": "our DFT code", "energy_above_hull_meV_per_atom": 0, "magnetic_order": "ferromagnetic", "kind_of_order_is_decided_in_this_method": false}, "notes_on_the_results": {"notes": ["What a shell has below the lowest energy that is counted, as in the 2s bands of N, O and F, is left out, so its count can be short. That limit may run through a band here, so the marks and centres of P 3p may depend on it.", "Within 1.5 eV of the Fermi level the density of states, per eV and atom and averaged over about 0.1 eV, is highest (0.39) at −0.65 eV. It stays above half of that from −0.72 to −0.53 eV. Unaveraged, it is under 0.002, as in a gap or a very light band, from about −1.83 to −0.83 eV.", "The remaining notes are on the crystal's structure and ground state.", "The crystal's relaxation began in space group P1 with 21 atoms in the primitive cell, and ended within 0.03 Å of the higher symmetry of space group P-1.", "The magnetic order is undecided, since the lowest states are too close to rank with confidence.", "The electrons with a U may settle in several states, and this is the lowest that a search found in this cell.", "The crystal comes out as a metal with its U, which suits insulators: a U favours moments, and an order of charges or orbitals that would open a gap can be missed."]}, "run_times": {"this_property": ["Our DFT code, r²SCAN+U single point with density of states (21 atoms, 180 k-points, 1,188-point k-mesh for the density of states, spin-polarised): 10 min on 16 vCPUs (Intel Xeon)."]}}